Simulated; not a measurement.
{"material": "amorphous As₃₀Ge₃₀Te₂₈Se₁₂", "nominal_atomic_percent": {"As": 30.0, "Ge": 30.0, "Se": 12.0, "Te": 28.0}, "how_its_cells_were_made": "A learned potential (a NEP) cooled 6 melts of about 100 atoms (starting temperature 1200 K) at 0.7 K/ps, under 0.3 GPa, and another, PET-MAD, annealed them. VASP, in r²SCAN+rVV10 without spin, then relaxed each glass's atoms and volume at 0 K. The melts were cooled under a load, which was chosen to bring six trial glasses near their measured densities. So fast a quench leaves more disorder than a real glass has, and the composition may really crystallise or unmix.", "cell": "Number 4 of 6. One cell's values scatter about the glass's.", "atoms_in_the_cell": {"As": 30, "Ge": 30, "Se": 12, "Te": 28}, "structure": {"method": "A learned potential's quench, last relaxed in r²SCAN+rVV10 by our DFT code.", "cubic_cell_side_angstrom": 14.247, "positions_angstrom": {"As": [[7.56, 6.78, 4.7], [10.37, 8.14, 6.53], [1.11, 9.93, 4.95], [14.03, 10.92, 3.18], [0.14, 7.92, 12.19], [8.06, 3.28, 3.61], [7.59, 1.33, 2.22], [7.96, 7.9, 6.86], [10.89, 6.39, 13.44], [8.97, 2.55, 5.81], [3.72, 7.07, 4.15], [13.14, 13.25, 9.77], [13.25, 12.12, 13.91], [6.0, 10.39, 8.4], [1.29, 6.18, 10.88], [12.4, 3.05, 11.19], [14.01, 3.67, 9.38], [7.24, 8.56, 3.0], [10.55, 4.25, 9.96], [0.62, 9.74, 10.49], [11.12, 3.87, 5.12], [0.88, 14.01, 11.04], [6.22, 8.06, 9.35], [10.45, 10.15, 5.02], [5.61, 0.54, 3.51], [9.87, 10.17, 0.88], [4.52, 8.5, 11.16], [10.11, 0.4, 5.54], [8.15, 11.03, 5.47], [2.86, 8.08, 7.45]], "Ge": [[13.68, 4.63, 4.44], [9.16, 8.2, 13.77], [4.46, 2.76, 8.88], [11.32, 9.71, 11.58], [5.16, 13.13, 1.69], [8.74, 13.19, 10.4], [9.43, 4.97, 12.07], [1.45, 13.83, 1.02], [1.82, 3.24, 13.93], [0.93, 4.46, 2.41], [1.4, 1.85, 9.84], [14.25, 13.11, 4.21], [9.2, 14.05, 3.37], [1.73, 6.64, 5.6], [9.68, 8.98, 3.0], [4.93, 6.68, 7.73], [10.08, 6.18, 4.96], [12.09, 7.38, 11.54], [3.15, 11.29, 4.91], [3.08, 5.71, 2.21], [0.15, 11.03, 6.94], [1.6, 9.93, 1.71], [5.38, 5.77, 5.45], [4.07, 1.95, 2.15], [2.42, 8.16, 9.9], [6.88, 2.51, 7.74], [12.19, 12.06, 11.66], [3.82, 10.39, 7.17], [8.71, 13.04, 6.82], [11.79, 1.1, 9.77]], "Se": [[3.6, 5.07, 8.84], [11.15, 13.3, 2.16], [9.45, 1.15, 9.42], [11.75, 6.27, 9.46], [3.78, 0.37, 0.25], [7.82, 12.06, 3.35], [12.93, 12.73, 6.2], [2.62, 1.5, 7.86], [1.2, 4.39, 6.1], [10.84, 6.91, 2.78], [14.05, 4.48, 0.32], [1.78, 2.2, 2.84]], "Te": [[10.27, 13.41, 12.63], [2.79, 7.49, 0.32], [12.93, 0.73, 2.92], [2.11, 11.94, 8.41], [1.57, 11.45, 13.7], [12.98, 2.03, 7.59], [7.02, 7.24, 0.62], [14.23, 0.88, 13.25], [5.08, 4.21, 1.36], [9.23, 2.8, 13.53], [4.14, 10.76, 2.49], [7.13, 12.51, 0.04], [6.38, 13.98, 7.6], [10.55, 3.39, 2.57], [8.2, 5.45, 7.75], [6.68, 2.63, 12.44], [2.47, 13.79, 4.76], [12.29, 9.59, 0.09], [6.39, 14.02, 12.13], [8.74, 9.57, 11.58], [3.5, 2.33, 11.38], [10.19, 11.66, 8.47], [13.29, 9.15, 8.45], [13.74, 7.33, 4.47], [5.28, 3.17, 5.5], [4.93, 11.05, 10.68], [6.99, 5.75, 11.87], [3.18, 5.43, 12.61]]}}, "density": {"method": "The volume that VASP's r²SCAN+rVV10 gave after the learned potential's quench.", "known_error": "It was about 4% under the measured density in 32 chalcogenide glasses and films.", "g_per_cm3": 5.14}, "thermal_conductivity": {"method": "Calculated by the harmonic theory of Allen and Feldman, in r²SCAN+rVV10 without spin, by our plane-wave PAW DFT code. That relaxed the cell's atoms again at its volume, to 0.003 eV/Å, and found its force constants by perturbation theory, at 300 eV and Γ. They were interpolated to 4×4×4 wavevectors, with the long-ranged forces of the Born charges. A mode's diffusivity sums its couplings to the others by the heat flux, and we gave that sum's delta function a Gaussian's standard deviation of 0.4 meV, which is four spacings of the lower half of the modes. The modes have Bose–Einstein statistics, and the structure is frozen at every temperature. Anharmonicity, the long free paths of sound waves, any electrons' heat and a film's interfaces are left out.", "known_error": "It usually reads low, and it failed its check on changes. For about 35 chalcogenide glasses and films at room temperature, it gave a median of about 0.75 of the measured value, and 0.6 to 1.15 for eight in ten. Most bulk selenides read about 0.7, as did Ge₂Sb₂Te₅, the best-measured film, while one laboratory's films and two Te-rich glasses mostly read high. It followed the changes among bulk Ge–Ga–Se glasses, but among like tellurides it did worse than assuming none. Other temperatures are unchecked, and many such glasses soften or crystallise below 600 K.", "at_300_k_w_per_m_k": 0.156, "along_x_y_and_z_at_300_k_w_per_m_k": [0.158, 0.168, 0.141], "by_temperature_w_per_m_k": {"100 K": 0.142, "150 K": 0.15, "200 K": 0.153, "250 K": 0.155, "300 K": 0.156, "400 K": 0.157, "500 K": 0.157, "600 K": 0.158}}, "dielectric_response": {"method": "Perturbation theory in r²SCAN+rVV10 by our DFT code, on one shifted k-point, with the ions' part from the harmonic modes at Γ. One soft mode can dominate that part in a cell.", "known_error": "These weren't checked against measurements, and defect levels in a quenched cell's gap can inflate them. In 99 chalcogenide cells the electronic constant was a median 6% above that of a method in VASP, and the static one 9%. In this cell, the program warned that the k-points may be too few for this response.", "electronic_dielectric_constant": 15.0, "static_dielectric_constant": 27.1, "mean_born_charges_e": {"As": -0.17, "Ge": 2.04, "Se": -1.85, "Te": -1.21}}, "run_times": ["r²SCAN+rVV10 relaxation, perturbation theory with a field and Allen–Feldman sums in our DFT code (100 atoms): 1,076 s on 16 vCPUs (AMD EPYC)."]}